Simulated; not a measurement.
{"material": "a (111) superlattice of perovskite BaTiO₃ and BaZrO₃, with 3 and 1 planes of cations in turn, stress-free", "wanted": "its permittivity, soft modes and gap, as a capacitor's dielectric", "series": ["a (111) superlattice of perovskite BaTiO₃ and another oxide, with 3 and 1 planes of cations in turn, stress-free: that oxide changes", "a (hkl) superlattice of perovskite BaTiO₃ and BaZrO₃, with 3 and 1 planes of cations in turn, stress-free: the layers' plane changes", "a (111) superlattice of perovskite BaTiO₃ and BaZrO₃, stress-free: the number of planes of each changes"], "method": "Plane-wave PAW DFT in VASP 6.6.1 (a patched build, r10 and r13), at 0 K and without spin, in a neutral periodic cell, Ba₈Ti₆Zr₂O₂₄. It has a cutoff of 600 eV, mostly the GW potentials, a correction for Pulay stress, and 8 k-points, moved a quarter of a step off Γ. The learned potential PET-MAD searched for distortions from 34 shaken starts, and PBEsol relaxed its lowest minimum. Each functional relaxed the atoms and the lattice itself, and went on downhill wherever a vibration at Γ was unstable, alone or with a strain, whose stiffness was taken from the learned potential. So only distortions with this cell's period were tried. Force constants are by central differences: along all 117 directions in PBEsol, and along the soft and polar ones (17 in r²SCAN+rVV10 and 19 in the LDA) in the others, with PBEsol's between the rest. Optical permittivities and Born charges are by perturbation theory, which VASP doesn't have for meta-GGAs. So each permittivity that is labelled r²SCAN+rVV10 has that functional's structure and forces, but PBEsol's optical part and Born charges on that structure. For fields of 1 MV/cm, the atoms are relaxed at fixed strain under the field's forces on their zero-field Born charges, with the symmetry that the field leaves. Gaps are on a finer mesh through Γ. A hybrid's is for the r²SCAN+rVV10 structure, as PBEsol's gap there plus the hybrid's change from it on a coarse mesh. The dielectric-dependent hybrid is PBE0 with its share of exact exchange set to 1 over PBEsol's mean optical permittivity there. In the LDA the force constants and the relaxations in a field have a real-space grid twice as fine as the structure's, since the force on Zr is sensitive to it.", "definitions": "Permittivities are relative and at fixed strain, for one domain with classical ions at 0 K, and have no part from moving walls, hopping defects or carriers. a, b and c are the conventional axes of the ideal perovskite structure, as this cell deforms them. Where it shears them, values along a, b and c are along the three perpendicular directions that lie nearest to them. A mean is a third of the trace. A numerical range is for every force constant being 0.1 eV/Å² stiffer or softer, and a permittivity is given as over a value where a direction that carries a dipole is too flat to resolve. The permittivity between two fields is the change in electric displacement over the change in field, each applied to the relaxed cell. An axis's soft mode is the lowest transverse vibration that gives at least a tenth of the ions' permittivity along it, or else the one that gives most. Where several give about a tenth, a slight change in the forces can change which that is. A negative frequency is an imaginary one. A polar distortion is one that allows a polarisation which the ions on their ideal sites wouldn't, and may be only a dopant's off-centring. Shifts are from the nearest ideal sites, less the anions' mean shift. Their polarisation has no part from the electrons, and includes that of the atoms that move around a dopant or vacancy, which isn't ferroelectricity. Space groups hold within 0.012 Å, and coordinations are Hoppe's effective ones. A cell's framework is the bonds of the cations on Ti's sites, up to 1.3 times each one's mean length. The cell counts as its phase while it keeps most of the ideal framework's bonds, gains few others, and keeps roughly its shape, so it may be tilted, distorted, or rebuilt around a dopant.", "known_errors": ["Against measurements, where the first method is judged by marks that were set beforehand. In these checks alone, a cell with any polar distortion counts as having a 1/ε of 0, since none of the measured crystals is ferroelectric.", "1/ε of titanates and KTaO₃ at room temperature, in r²SCAN+rVV10, PBEsol and the LDA: 5 values are off by a mean 46%, 61% and 32%, or with signs −43%, −61% and −12% (mark 20%). That misses. Scored again afterwards, with each polar cell's own permittivity: 5 values are off by a mean 36%, 42% and 32%, or with signs −33%, −41% and −12%.", "1/ε of rutile, titanates and BaZrO₃ under 50 K, in r²SCAN+rVV10, PBEsol and the LDA: 6 values are off by a mean 32%, 49% and 31%, or with signs −27%, −49% and −2.7% (mark 20%). That misses.", "1/ε between undoped oxides or their axes, in r²SCAN+rVV10, PBEsol and the LDA: 20 changes are off by 23%, 24% and 26% of their mean size (mark 50%); the sign is right in 20, 20 and 20 of 20 (mark 80%). That passes. Scored again afterwards, with each polar cell's own permittivity: 20 changes are off by 24%, 26% and 26% of their mean size; the sign is right in 20, 19 and 20 of 20.", "Whether a crystal, alloy or strained film is ferroelectric when cold, in r²SCAN+rVV10, PBEsol and the LDA: it's right in 17, 15 and 17 of 19 (mark 80%). That passes.", "SrTiO₃'s permittivity between ±1 MV/cm at room temperature, from a fit that is probably extrapolated, and which of two directions in rutile a field lowers more, in r²SCAN+rVV10, PBEsol and the LDA: 1 value is off by 39%, 54% and 17%, or with signs 39%, 54% and 17% (mark 30%); the sign is right in 1, 1 and 1 of 1 (mark 100%). That misses.", "Undoped oxides' soft modes at room temperature, in r²SCAN+rVV10, PBEsol and the LDA: 11 values are off by a mean 17%, 27% and 15%, or with signs −14%, −27% and −9% (mark 15%). That misses.", "Undoped oxides' lattice constants at room temperature, in r²SCAN+rVV10, PBEsol and the LDA: 12 values are off by a mean 0.2%, 0.3% and 1.2%, or with signs −0.2%, −0.3% and −1.2% (mark 0.5%). That passes.", "Undoped oxides' optical permittivity, which for the first method is PBEsol's on its structure, in r²SCAN+rVV10, PBEsol and the LDA: 7 values are off by a mean 15%, 16% and 15%, or with signs 15%, 16% and 15% (mark 10%). That misses.", "Undoped oxides' gaps, mostly optical ones, in HSE06, the dielectric-dependent hybrid, r²SCAN+rVV10, PBEsol and the LDA: 18 values are off by a mean 8%, 6%, 29%, 42% and 40%, or with signs −2.6%, 3.0%, −29%, −42% and −40% (mark 10%); 11 changes are off by 38%, 20%, 38%, 48% and 43% of their mean size (mark 50%); the sign is right in 10, 11, 10, 9 and 10 of 11 (mark 80%). That passes.", "No superlattice has a check against measurements.", "A ferroelectric cell's permittivity is that of one frozen domain. So a dopant or strain that makes it more polar can lower it here, and yet raise it at room temperature, by bringing the Curie point nearer. No such permittivity has a check against measurements.", "A finer k-mesh moved a soft mode's force constant by up to 0.1 eV/Å² in rutile, anatase and SrTiO₃, which is about 3% of a permittivity of 100, and 30% of one of 1,000. Equivalent axes can differ by as much. Four cases were repeated whole on finer meshes, which moved their gaps by under 1%.", "In the first 63 repeats in Quantum ESPRESSO, with other potentials, PBEsol's 1/ε differed by a median 3%. Soft crystals differed more: KTaO₃'s permittivity was about 330 here and 2,500 there, and BaO's 109 and 75.", "The learned potential slightly favours polar forms. Of the first 135 cells that were searched again from another seed, two ended lower, by 1 and 4 meV per formula unit. "], "doubts": ["Some of these results are doubtful; see the notes after them."], "static_permittivity_normal_to_the_layers": {"r²SCAN+rVV10": 91.0, "PBEsol": 107, "LDA": 174}, "static_permittivity_along_a_b_c": {"r²SCAN+rVV10": [125, 55.5, 125], "PBEsol": [168, 64.0, 125], "LDA": [369, 369, 124]}, "mean_static_permittivity": {"r²SCAN+rVV10": 102, "PBEsol": 119, "LDA": 287}, "principal_static_permittivities": {"r²SCAN+rVV10": [48.3, 92.8, 164], "PBEsol": [56.2, 105, 195], "LDA": [123, 190, 550]}, "optical_permittivity_along_a_b_c": {"PBEsol on the r²SCAN+rVV10 structure": [5.91, 5.77, 5.91], "PBEsol": [5.96, 5.8, 5.91], "LDA": [6.08, 6.08, 6.01]}, "normal to the layers": {"static_permittivity's_numerical_range": {"r²SCAN+rVV10": [87.8, 94.5], "PBEsol": [102, 112], "LDA": [163, 188]}, "permittivity_between_fields_of_±1_MV_per_cm": {"r²SCAN+rVV10": 148, "PBEsol": 159, "LDA": 219}, "polarisation_gained_in_each_field_uC_per_cm2": {"r²SCAN+rVV10": [7.35, 18.71], "PBEsol": [8.38, 19.6], "LDA": [20.56, 17.97]}, "energy_stored_in_each_field_J_per_cm3": {"r²SCAN+rVV10": [3.62, 5.32], "PBEsol": [4.13, 5.54], "LDA": [8.57, 8.33]}}, "soft_mode_along_a_b_c_per_cm": {"r²SCAN+rVV10": [96, 158, 96], "PBEsol": [90, 145, 90], "LDA": [62, 62, 123]}, "its_share_of_the_ions'_permittivity": {"r²SCAN+rVV10": [0.15, 0.23, 0.15], "PBEsol": [0.31, 0.18, 0.13], "LDA": [0.72, 0.72, 0.17]}, "the_cell's_lowest_and_highest_optical_vibration_per_cm": {"PBEsol": [87, 785]}, "gap_eV": {"r²SCAN+rVV10": 2.63, "PBEsol": 2.22, "LDA": 2.11, "HSE06": 3.74, "dielectric-dependent hybrid": 3.76}, "dielectric-dependent_hybrid's_share_of_exact_exchange": 0.171, "space_group": {"r²SCAN+rVV10": "Cm, with a polar distortion", "PBEsol": "P1, with a polar distortion", "LDA": "Cm, with a polar distortion"}, "a_b_c_A": {"r²SCAN+rVV10": [4.037, 4.056, 4.04], "PBEsol": [4.023, 4.041, 4.027], "LDA": [3.99, 3.99, 3.996]}, "angles_deg": {"r²SCAN+rVV10": [90.0, 89.9, 90.0], "PBEsol": [90.0, 89.9, 90.0], "LDA": [90.0, 90.0, 89.9]}, "volume_per_formula_unit_A3": {"r²SCAN+rVV10": 66.17, "PBEsol": 65.49, "LDA": 63.61}, "mean_polar_shift_of_Ti_along_a_b_c_A": {"r²SCAN+rVV10": [0.059, -0.093, 0.066], "PBEsol": [0.055, -0.09, 0.064], "LDA": [-0.032, -0.032, 0.053]}, "polarisation_of_the_ions'_shifts_by_formal_charges_uC_per_cm2": {"r²SCAN+rVV10": 14.9, "PBEsol": 14.7, "LDA": 8.6}, "mean_angle_at_the_anions_that_join_octahedra_deg": {"r²SCAN+rVV10": 174.9, "PBEsol": 175.0, "LDA": 177.1}, "what_explains_them_in_r²SCAN+rVV10": {"by_element": {"Ba": {"mean_bond_A": 2.857, "shortest_bond_A": 2.763, "coordination": 11.9, "largest_shift_A": 0.09, "mean_PBEsol_born_charge_along_a_b_c_e": [2.77, 2.79, 2.77]}, "Ti": {"mean_bond_A": 1.97, "shortest_bond_A": 1.872, "coordination": 5.5, "largest_shift_A": 0.14, "mean_PBEsol_born_charge_along_a_b_c_e": [6.53, 6.21, 6.53]}, "Zr": {"mean_bond_A": 2.092, "shortest_bond_A": 2.051, "coordination": 5.9, "largest_shift_A": 0.09, "mean_PBEsol_born_charge_along_a_b_c_e": [6.72, 6.63, 6.72]}, "O": {"largest_shift_A": 0.09, "mean_PBEsol_born_charge_along_a_b_c_e": [-3.12, -3.03, -3.12]}}, "framework's_bonds": {"ideal": 48, "lost": 0, "new": 0}, "valence_edge": {"over_the_mean_potential_at_the_oxygen_cores_eV": 122.01, "elements'_shares": {"O": 0.99}}, "conduction_edge": {"over_the_mean_potential_at_the_oxygen_cores_eV": 124.64, "elements'_shares": {"Ti": 0.85, "Zr": 0.07, "O": 0.05}}}, "changes": {"from": "perovskite BaTiO₃, stress-free", "1000 over the mean static permittivity": {"r²SCAN+rVV10": -10.7, "PBEsol": -9.5, "LDA": -7.7, "methods_agree_on_the_sign": "yes"}, "the gap, in eV": {"r²SCAN+rVV10": -0.12, "PBEsol": -0.1, "LDA": -0.02, "HSE06": -0.13, "dielectric-dependent hybrid": -0.12, "methods_agree_on_the_sign": "too close to tell"}}, "r²SCAN+rVV10_structure": {"cell_A": [[4.038, -4.058, 0.004], [4.042, 4.052, 8.082], [-4.03, -4.058, 8.079]], "fractional_positions": {"Ba": "0.5036 0.0063 0.4992; 0.5062 0.2545 0.7507; 0.0036 0.0063 0.9992; 0.0062 0.2545 0.2507; 0.0058 0.4957 0.5036; 0.0031 0.7453 0.7527; 0.5058 0.4957 0.0036; 0.5031 0.7453 0.2527", "Ti": "0.0136 0.1291 0.6284; 0.0156 0.3765 0.8802; 0.5136 0.1291 0.1284; 0.5156 0.3765 0.3802; 0.5106 0.6235 0.6295; 0.0106 0.6235 0.1295", "Zr": "0.5077 0.8760 0.8775; 0.0077 0.8760 0.3775", "O": "0.9967 0.0053 0.5026; 0.2403 0.0054 0.7448; 0.9960 0.2497 0.7466; 0.7551 0.0052 0.7441; 0.4967 0.0053 0.0026; 0.2551 0.0052 0.2441; 0.7403 0.0054 0.2448; 0.4960 0.2497 0.2466; 0.2434 0.2499 0.4993; 0.7394 0.2540 0.4950; 0.4953 0.4962 0.4963; 0.2406 0.4964 0.7510; 0.7390 0.5006 0.7461; 0.4957 0.7436 0.7456; 0.2394 0.2540 0.9950; 0.9953 0.4962 0.9963; 0.2390 0.5006 0.2461; 0.9957 0.7436 0.2456; 0.2542 0.7433 0.5036; 0.7434 0.2499 0.9993; 0.7406 0.4964 0.2510; 0.7380 0.7436 0.5032; 0.2380 0.7436 0.0032; 0.7542 0.7433 0.0036"}}, "notes_on_the_results": {"doubts": ["The functionals end in different space groups, which adds to their differences.", "In r²SCAN+rVV10, PBEsol and the LDA a field of 1 MV/cm seems to switch the cell to another polarisation or form, which may even lie slightly lower, so the permittivity between the fields includes that jump, and may not be reversible.", "In r²SCAN+rVV10, PBEsol and the LDA the cell is polar, so its permittivity may be a frozen ferroelectric's, and far from that at room temperature."]}, "run_times": ["a search with the learned potential PET-MAD, 3 runs (20 to 40 atoms): 70 to 153 s each on 16 vCPUs (AMD EPYC, Intel Xeon).", "PBEsol relaxation in VASP, 2 runs (40 atoms): 376 to 431 s each on 32 vCPUs (Intel Xeon).", "PBEsol forces on displaced atoms in VASP, 7 runs (40 atoms): 1,485 to 2,438 s each on 32 vCPUs (AMD EPYC, Intel Xeon).", "r²SCAN+rVV10 relaxation in VASP (40 atoms): 1,266 s on 32 vCPUs (Intel Xeon).", "PBEsol permittivity and Born charges by perturbation theory in VASP, 2 runs (40 atoms): 2,742 to 2,762 s each on 32 vCPUs (AMD EPYC).", "r²SCAN+rVV10 forces on displaced atoms in VASP, 5 runs (40 atoms): 1,172 to 2,285 s each on 32 vCPUs (AMD EPYC).", "LDA relaxation in VASP, 2 runs (40 atoms): 527 to 1,232 s each on 32 vCPUs (AMD EPYC, Intel Xeon).", "LDA forces on displaced atoms in VASP, 5 runs (40 atoms): 340 to 3,680 s each on 32 vCPUs (AMD EPYC).", "r²SCAN+rVV10 relaxation under constant forces in VASP, 6 runs (40 atoms): 1,150 to 3,614 s each on 32 vCPUs (AMD EPYC, Intel Xeon).", "r²SCAN+rVV10 levels on a fine mesh in VASP (40 atoms): 978 s on 32 vCPUs (AMD EPYC).", "PBEsol relaxation under constant forces in VASP, 2 runs (40 atoms): 565 to 878 s each on 32 vCPUs (AMD EPYC, Intel Xeon).", "PBEsol levels on a fine mesh in VASP, 2 runs (40 atoms): 354 to 639 s each on 32 vCPUs (AMD EPYC, Intel Xeon).", "LDA permittivity and Born charges by perturbation theory in VASP (40 atoms): 2,119 s on 32 vCPUs (AMD EPYC).", "LDA relaxation under constant forces in VASP, 3 runs (40 atoms): 311 to 1,314 s each on 32 vCPUs (AMD EPYC, Intel Xeon).", "LDA levels on a fine mesh in VASP (40 atoms): 435 s on 32 vCPUs (AMD EPYC).", "HSE06 single point in VASP, 3 runs (20 to 40 atoms): 317 to 1,812 s each on 32 vCPUs (AMD EPYC).", "dielectric-dependent hybrid single point in VASP (40 atoms): 1,425 s on 32 vCPUs (AMD EPYC).", "PBEsol relaxation in VASP, 8 runs (20 atoms): 161 to 1,376 s each on 16 vCPUs (AMD EPYC, Intel Xeon).", "PBEsol forces on displaced atoms in VASP, 3 runs (20 atoms): 767 to 1,087 s each on 16 vCPUs (AMD EPYC).", "r²SCAN+rVV10 relaxation in VASP, 3 runs (20 atoms): 628 to 1,271 s each on 16 vCPUs (AMD EPYC, Intel Xeon).", "PBEsol permittivity and Born charges by perturbation theory in VASP, 2 runs (20 atoms): 784 to 1,120 s each on 16 vCPUs (AMD EPYC, Intel Xeon).", "r²SCAN+rVV10 forces on displaced atoms in VASP, 4 runs (20 atoms): 716 to 1,099 s each on 16 vCPUs (AMD EPYC).", "LDA relaxation in VASP, 2 runs (20 atoms): 174 to 296 s each on 16 vCPUs (AMD EPYC, Intel Xeon).", "LDA forces on displaced atoms in VASP, 2 runs (20 atoms): 508 to 547 s each on 16 vCPUs (AMD EPYC).", "PBEsol levels on a fine mesh in VASP, 2 runs (20 atoms): 147 to 291 s each on 16 vCPUs (AMD EPYC, Intel Xeon)."]}